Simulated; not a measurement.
{"formula": "La2Ti3VO10", "space_group": "I-4m2", "property": "surface energy and work function", "of": {"face": "(1 0 3)", "terminations": ["O, with Ti2O2 at 0.79 Å beneath it as cut", "LaO, with TiO2 at 0.82 Å beneath it as cut"]}, "method": {"name": "r²SCAN on a slab", "program": "dft", "known_error": "In our r²SCAN tests on four faces of Fe and Ni, work functions were 0.25 to 1.0 eV too low, and Fe's mean surface energy matched measurement; other magnets' are untested."}, "notes": ["The slab was started in the crystal's magnetic order, and no other was tried at the face.", "The surface stress is rough: in our test on one face of a metal, it went from 0.8 to 1.9 N/m with the mesh and the thickness.", "The moments are sizes, for each element's outermost atoms, however deep those lie. Each is within a sphere whose radius is about 0.4 of its atom's shortest bond, so a change in that bond at the face changes the value by that alone.", "The cut breaks 19.0 La–O (2.48 to 2.89 Å), 7.6 Ti–O (1.96 to 2.11 Å) and 1.9 V–O (1.96 Å) bonds per nm², for the two new faces together.", "The slab's two sides differ, so its energy and stress are their means, and any pair of numbers is in the order of the terminations.", "In r²SCAN+U (U = 1.4 eV on Ti and 1 eV on V) the crystal is a metal. Here it's relaxed and cut without the U, which our slabs keep only for closed shells, or for magnets with a clear gap. The slab's d or f electrons may still have settled in other orbitals than the crystal's, which isn't checked directly.", "The slab's atoms weren't shaken in DFT, so any distortion that orders the orbitals at the face may have been missed. In our tests with a U on six faces whose ions have a choice of orbitals, shaking lowered two surface energies, by 12 and 23%.", "The slab is bare and stoichiometric. A learned potential (PET-OMat) chose its cut and starting positions, from which r²SCAN relaxed it, with its middle held. A reconstruction may have been missed, and no other thickness was tried.", "The remaining notes are on the crystal's structure and ground state.", "Without a U, r²SCAN can turn an insulating oxide or halide with moments into a metal.", "r²SCAN can give a metal moments that are too large, or that the real one lacks, and can choose the wrong order."], "caution": "Some of these results are doubtful; see the notes after them.", "structure": {"cell": {"a": 3.919, "c": 24.162}, "sites": [["La", "4e", 0, 0, 0.4138], ["Ti", "2a", 0, 0, 0], ["Ti", "4e", 0, 0, 0.1666], ["V", "2c", 0, 0.5, 0.25], ["O", "4e", 0, 0, 0.0793], ["O", "4e", 0, 0, 0.2427], ["O", "4f", 0, 0.5, 0.0022], ["O", "4f", 0, 0.5, 0.1613], ["O", "4f", 0, 0.5, 0.6489]], "relaxed_in": "r²SCAN", "starting_structure": "a calculated one from the Alexandria database", "slab": {"atoms": 64, "thickness_A": 14.1, "surface_cell": {"a": 3.92, "b": 13.58, "gamma": 81.7}}}, "values": {"mean_surface_energy_J_per_m2": 1.19, "work_function_eV": [3.76, 2.32], "mean_tensile_surface_stress_averaged_over_directions_N_per_m": 1.7, "outer_atoms_move_out_from_slab_middle_A": [{"O": -0.03}, {"O": -0.24, "La": -0.07}], "moment_within_spheres_of_topmost_atoms_μB": [{"V": 1.57}, {"V": 1.67}], "their_moment_within_spheres_in_the_crystal_μB": [{"V": 1.51}, {"V": 1.51}]}, "ground_state": {"method": "r²SCAN", "program": "dft", "energy_above_hull_meV_per_atom": 59, "magnetic_order": "antiferromagnetic"}, "notes_on_the_results": {"notes": ["Relaxing moves O atoms by up to 2.1 Å, so the values are of a face that has rearranged, and may no longer end as it was cut.", "The remaining notes are on the crystal's structure and ground state.", "A non-collinear magnetic order, of which none was calculated, is likely to be lower.", "In its magnetic order, a distortion shifts atoms by up to 0.04 Å, which is averaged out in the structure that is given."]}, "run_times": {"this_property": ["The learned potential PET-OMat, first guess at the structure, which DFT may not use (32 atoms): 8 s on 4 vCPUs (AMD EPYC).", "The learned potential PET-OMat, screening and relaxations of candidate slabs, 4 runs: from 97 s (at most 96 atoms, 1 face) to 8.4 min (at most 170 atoms, 4 faces) on 16 vCPUs (AMD EPYC), summing to 17 min.", "r²SCAN relaxation in a fixed cell, 4 runs (spin-polarised, cell with vacuum): from 3.4 min (32 atoms, 50 k-points, 7 steps) to 15 min (64 atoms, 30 k-points, 8 steps) on 16 vCPUs, summing to 35 min.", "r²SCAN single point, 7 runs (spin-polarised): from 1.7 min (32 atoms, 98 k-points, cell with vacuum) to 17 min (64 atoms, 70 k-points, cell with vacuum) on 16 vCPUs, summing to 51 min.", "Together these used 28 vCPU-hours.", "These runs were for 4 cuts of its faces together."]}}